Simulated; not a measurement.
{"formula": "Tl3Ca2HgF9", "space_group": "P-3m1", "property": "refractive index and optical absorption", "method": {"name": "r²SCAN by independent particles, moved to HSE06's gap, without excitons, local fields, phonons or spin–orbit coupling", "program": "dft", "known_error": "In our tests on 54 crystals with direct gaps over 1.2 eV, it missed the refractive index measured below the gap by 3% on average, while Abbe numbers were about a quarter too high, and absorption near the edge was often only half the measured."}, "notes": ["If p, d or f levels of Tl and Hg form a band edge, spin–orbit coupling mixes them, which can brighten a weak or forbidden transition, though not one that parity forbids.", "The onsets rest on HSE06's gap, which is too narrow in such halides, and leave out excitons, which lower a real edge and so take back part of that error. In our tests on five, that gap lay from 1.5 eV under the measured edge of absorption to 0.3 above it.", "In our tests on five halides of Tl or Pb, HSE06's gap with the coupling was 0.4 to 1.0 eV narrower than the measured one.", "The remaining notes are on the crystal's structure and ground state.", "Without spin–orbit coupling, the gap in r²SCAN of a halide of Tl or Pb is typically about 10% too narrow.", "With spin–orbit coupling a gap in r²SCAN is usually too narrow, so it needn't be nearer the real one than the gap without."], "caution": "Some of these results are doubtful; see the notes after them.", "structure": {"cell": {"a": 6.331, "c": 7.741}, "sites": [["Tl", "1a", 0, 0, 0], ["Tl", "2d", "1/3", "2/3", 0.3597], ["Ca", "2d", "1/3", "2/3", 0.8417], ["Hg", "1b", 0, 0, 0.5], ["F", "3e", 0.5, 0, 0], ["F", "6i", 0.1727, 0.8273, 0.6643]], "relaxed_in": "r²SCAN", "starting_structure": "a calculated one from the Alexandria database"}, "values": {"refractive_index_at_long_wavelengths": 1.71, "electronic_permittivity": 2.92, "refractive_index_at_589_nm": 1.74, "refractive_index_at_589_nm_by_polarisation": {"across c": 1.74, "along c": 1.73}, "birefringence_at_long_wavelengths": 0.003, "birefringence_at_589_nm": 0.003, "abbe_number": 37, "onset_of_direct_absorption_at_1_per_μm_eV": 5.31, "onset_above_band_gap_eV": 0.15, "onset_of_direct_absorption_at_10_per_μm_eV": 5.43, "direct_absorption_at_589_nm_per_μm": 0, "efficiency_of_an_ideal_solar_cell_0.5_μm_thick_by_direct_absorption_percent": 0.0}, "ground_state": {"method": "r²SCAN", "program": "dft", "energy_above_hull_meV_per_atom": 54, "magnetic_order": "none"}, "notes_on_the_results": {"notes": ["Every transition is moved up by 1.08 eV, which makes the least direct gap 5.17 eV, as in HSE06. That is also its band gap, to within 0.02 eV.", "The transition across r²SCAN's least direct gap, at L, is forbidden or nearly so: its Kane energy 2|p|²/m is under 0.01 eV. The first transition at that point whose mean Kane energy is 1 eV or more lies 0.18 eV higher.", "The polarisations' onsets lie close together: their spread, from where one reaches 1 per μm to where all do, is 0.03 eV.", "Up to 12 eV, the mean ε₂, smoothed by 0.1 eV, has peaks of 0.97 at 5.8 eV, 3.8 at 7.1 eV, 4.1 at 8.2 eV and 5.1 at 9.0 eV.", "Spin–orbit coupling, which is left out, narrows the least direct gap by 0.11 eV, and may move the onsets by as much."]}, "run_times": {"this_property": ["HSE06 single point with band energies (15 atoms, 18 k-points, bands at 3 k-points): 28 s on 16 vCPUs (Intel Xeon).", "r²SCAN single point with independent-particle optics (15 atoms, 100 k-points, 135 bands, k·p interpolation between the k-points): 2.1 min on 4 vCPUs (Intel Xeon).", "r²SCAN single point with independent-particle optics (15 atoms, 100 k-points, 1 k-point for the optics, 40 empty bands): 39 s on 4 vCPUs (Intel Xeon).", "Together these used 19 vCPU-minutes."]}}